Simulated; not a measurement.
{"formula": "C24H18CuN2O8", "space_group": "P-1", "property": "effective masses", "method": {"name": "r²SCAN+rVV10 without spin–orbit coupling or phonons, as the bare bands' conductivity masses, averaged over each edge's carriers at 300 K", "program": "The DFT code and BoltzTraP2 26.3.1", "known_error": "We have no test on magnets or on bands as narrow as its electrons' and holes', whose masses depend strongly on the functional, and whose real carriers often hop as small polarons."}, "notes": ["A carrier's mass is the harmonic mean over directions.", "The distance to the next band is the least at one k-point, among the states within 0.1 eV of the edge.", "A density-of-states mass is that of one band with both spins which would hold as many carriers.", "The moments are held in their order, which a real crystal may have lost at 300 K. Another order, even of nearly the same energy, can halve or double a heavy mass.", "Values are capped at 50 mₑ. A heavier mass is only rough, and the interpolation's noise can make it far too light.", "Coordinates of k are in the reciprocal axes of the conventional cell.", "The remaining notes are on the crystal's structure and ground state.", "r²SCAN binds monovalent Cu in oxides too weakly against divalent Cu and the metal, by about 0.1 eV for each Cu atom in our test against measurement. So it makes Cu₂O unstable against CuO and Cu, though the real one is stable.", "Without a U, the gap in r²SCAN+rVV10 of a compound with moments on an open d shell can be several times too narrow.", "r²SCAN+rVV10 can choose the wrong magnetic order, or give one to a crystal that really has none."], "caution": "Some of these results are doubtful; see the notes after them.", "values": {"electron_mass_mₑ": "over 50", "electron_masses_by_direction_mₑ": {"at 14° from [10−1]": "over 50", "at 16° from [101]": "over 50", "at 4° from the normal to the ac plane": "over 50"}, "electron_density_of_states_mass_mₑ": 12, "effective_density_of_conduction_states_at_300_K_per_cm3": 1.1e+21, "conduction_bottom_at": "zone-boundary point k = (0, 0, 0.5)", "distance_to_the_next_conduction_band_of_its_spin_eV": 0.32, "distance_to_the_conduction_bottom_of_the_other_spin_eV": 0.29, "hole_mass_mₑ": 17, "hole_masses_by_direction_mₑ": {"at 6° from a": 8.7, "at 7° from the normal to the ac plane": 18, "at 8° from the normal to the ab plane": "over 50"}, "hole_density_of_states_mass_mₑ": 6.7, "effective_density_of_valence_states_at_300_K_per_cm3": 4.3e+20, "valence_top_at": "zone-boundary point k = (0.5, 0, 0.5)", "distance_to_the_next_valence_band_of_its_spin_eV": 0.04, "distance_to_the_valence_top_of_the_other_spin_eV": 0.04}, "structure": {"cell": {"a": 6.457, "b": 8.094, "c": 10.942, "alpha": 83.37, "beta": 77.25, "gamma": 76.56}, "sites": [["N", "2i", 0.042, 0.9871, 0.1739], ["H", "2i", 0.0294, 0.2509, 0.7891], ["H", "2i", 0.074, 0.2505, 0.5604], ["H", "2i", 0.097, 0.2422, 0.3777], ["H", "2i", 0.1197, 0.2227, 0.1526], ["H", "2i", 0.2476, 0.4496, 1.0032], ["H", "2i", 0.387, 0.0305, 0.8925], ["H", "2i", 0.387, 0.6226, 0.4413], ["H", "2i", 0.4757, 0.2225, 0.3169], ["H", "2i", 0.4839, 0.87, 0.3043], ["Cu", "1a", 0, 0, 0], ["C", "2i", 0.0078, 0.9972, 0.4319], ["C", "2i", 0.0068, 0.1434, 0.747], ["C", "2i", 0.0286, 0.1421, 0.6186], ["C", "2i", 0.063, 0.1307, 0.3472], ["C", "2i", 0.0781, 0.1214, 0.2204], ["C", "2i", 0.3307, 0.4316, 0.9067], ["C", "2i", 0.3309, 0.7424, 0.88], ["C", "2i", 0.3823, 0.2718, 0.8599], ["C", "2i", 0.3892, 0.5714, 0.8308], ["C", "2i", 0.4626, 0.6083, 0.3433], ["C", "2i", 0.4815, 0.2539, 0.7333], ["C", "2i", 0.502, 0.4494, 0.2951], ["O", "2i", 0.1836, 0.7696, 0.9782], ["O", "2i", 0.3329, 0.1369, 0.9378], ["O", "2i", 0.4246, 0.8567, 0.8183], ["O", "2i", 0.4391, 0.319, 0.3722]], "relaxed_in": "r²SCAN+rVV10", "starting_structure": "a measured one from the Crystallography Open Database"}, "ground_state": {"method": "r²SCAN+rVV10", "program": "dft", "energy_above_hull_meV_per_atom": 224, "magnetic_order": "ferromagnetic", "kind_of_order_is_decided_in_this_method": false}, "notes_on_the_results": {"notes": ["Electrons, whose edge lies at the zone-boundary point k = (0, 0, 0.5): 71 mₑ at 14° from [10−1], 170 at 16° from [101] and 310 at 4° from the normal to the ac plane, with a harmonic mean of 130. Their density-of-states mass, that of one band with both spins which would hold as many carriers as all their valleys do, is 12.2 mₑ. At the edge's own wavevector, the next band of its spin lies 0.52 eV higher. Among the states within 0.1 eV of the edge, that vertical distance falls to about 0.32 eV. The other spin's edge lies about 0.29 eV higher.", "Holes, whose edge lies at the zone-boundary point k = (0.5, 0, 0.5): 8.66 mₑ at 6° from a, 18.5 at 7° from the normal to the ac plane and 100 at 8° from the normal to the ab plane, with a harmonic mean of 16.7. Their density-of-states mass, that of one band with both spins which would hold as many carriers as all their valleys do, is 6.69 mₑ. At the edge's own wavevector, the next band of its spin lies 0.18 eV lower. Among the states within 0.1 eV of the edge, that vertical distance falls to about 0.04 eV. The other spin's edge lies about 0.04 eV lower.", "HSE06 puts the conduction bottom at zone-boundary point k = (0.5, 0, 0), so the electrons' masses may differ from these.", "The gap of these bands, 1.21 eV, is well under HSE06's, 2.34, but HSE06 can overstate the gaps of such compounds, so either may be the nearer.", "The remaining notes are on the crystal's structure and ground state.", "The magnetic order is undecided, since the lowest states are too close to rank with confidence."]}, "run_times": {"this_property": ["r²SCAN+rVV10 single point with band energies, 5 runs (53 atoms, 96 k-points, spin-polarised): from 47 s (bands at 1 k-point) to 2.0 min (bands at 320 k-points) on 16 vCPUs (AMD EPYC), summing to 7.0 min.", "BoltzTraP2, band interpolation and Boltzmann transport (53 atoms, 7 bands, 109 irreducible k-points): 5 s on 4 vCPUs (AMD EPYC).", "Together these used 1.9 vCPU-hours."]}}